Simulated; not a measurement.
{"formula": "TaMnGaC", "space_group": "P-3m1", "property": "magnetic ground state among collinear orders", "method": {"name": "r²SCAN", "program": "dft", "known_error": "On metals of V to Ni other than oxides and halides in our tests, it told rightly whether a magnet has a net moment or is an antiferromagnet in 82 of 96, made strong magnets' net moments 14% too large on average, and gave moments to 13 of 22 that have no magnetic order. Its competing phases and elements may have used any of our builds. Put on one zero, their energies agreed within 0.13 meV per atom in nine of ten, but about one magnetic run in fifty ended in another state."}, "notes": ["The moments are spins alone, and a site's is that within a sphere whose radius is about 0.4 of its atom's shortest bond.", "A label such as C2 counts that element's sites, in the structure's order.", "The values with spin–orbit coupling rest on a further run, with no atom moved and the spins started along c. All the others leave it out.", "Moments that are too large can reverse the polarisation's sign, as they do in iron.", "In our tests r²SCAN made most magnetic metals' net moments too large, a few by over half. A weak moment can be several times too large, and even a large one may not be real."], "caution": "Some of these results are doubtful; see the notes after them.", "structure": {"cell": {"a": 3.028, "c": 12.959}, "sites": [["Ta", "2d", "1/3", "2/3", 0.0978], ["Mn", "2d", "1/3", "2/3", 0.4233], ["Ga", "2d", "1/3", "2/3", 0.7323], ["C", "1a", 0, 0, 0], ["C", "1b", 0, 0, 0.5]], "relaxed_in": "r²SCAN", "starting_structure": "a calculated one from the Open Quantum Materials Database"}, "values": {"magnetic_order": "ferromagnetic", "kind_of_order_is_decided_in_this_method": false, "net_moment_μB_per_formula_unit": 2.41, "magnetisation_T": 0.55, "site_moments_μB": {"Mn": 2.42, "Ga": -0.06, "C2": -0.31}, "spin_polarisation_at_fermi_level_percent": -36, "with_spin_orbit": {"sizes_of_spin_moments_μB": {"Mn": 2.41, "C": {"from": 0.0, "to": 0.3}}, "net_spin_moment_μB_per_formula_unit": 2.37}, "without_it_on_the_same_k_points": {"sizes_of_spin_moments_μB": {"Mn": 2.42, "C": {"from": 0.0, "to": 0.31}}, "net_spin_moment_μB_per_formula_unit": 2.38}, "list_of_orders": [{"order": "spins opposed in none of the Mn–Mn pairs at 2.65 Å, none at 4.02 Å and all at 11.11 Å", "energy_meV_per_magnetic_atom": -0.1}, {"order": "parallel spins", "energy_meV_per_magnetic_atom": 0}, {"order": "spins opposed in all of the Mn–Mn pairs at 2.65 Å, all at 4.02 Å and none at 11.11 Å", "energy_meV_per_magnetic_atom": 49}, {"order": "spins opposed in all of the Mn–Mn pairs at 2.65 Å, all at 4.02 Å and all at 11.11 Å", "energy_meV_per_magnetic_atom": 54}]}, "ground_state": {"method": "r²SCAN", "program": "dft", "energy_above_hull_meV_per_atom": 115}, "notes_on_the_results": {"notes": ["By their coarse meshes of k-points, the list's energies can be several meV off.", "The polarisation is averaged over about 0.1 eV, and is negative since it favours the minority spin.", "The magnetic order is undecided, since the lowest states are too close to rank with confidence. The values are for one of them.", "This is the lowest state found from 17 collinear starts. The list's distances and energies, per Mn, are from rougher runs with fewer k-points, on the structure relaxed from parallel spins. The differences below zero are too small for those runs to tell, and the lowest had no final run. The list leaves out further states, from +118 up."]}}